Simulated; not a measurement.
{"formula": "NbON", "space_group": "Fdd2", "property": "relaxed structure and formation energy", "method": {"name": "r²SCAN", "program": "dft", "known_error": "On oxides and halides in our tests, it missed measured formation enthalpies by 0.07 eV per atom and volumes by 1% on average. Its competing phases and elements may have used any of our builds. Put on one zero, their energies agreed within 0.13 meV per atom in nine of ten, but about one magnetic run in fifty ended in another state."}, "notes": ["A learned potential took the relaxation's first steps, and DFT finished it. No distortion of lower symmetry was looked for, except any that an order of spins or orbitals brings, so the crystal may be unstable against one.", "The hull is built from a list of measured and predicted phases of these elements, in the same method. Most of those were relaxed by a learned potential and then loosely by DFT, which in a few left the potential's cell as it was.", "In our tests the cohesive energies of 22 transition metals missed by 0.4 eV per atom on average, and a compound carries its elements' errors in proportion.", "The formation energy is relative to bcc Nb, O₂ molecules and N₂ molecules.", "The gap in r²SCAN is typically 20 to 30% too narrow, by our tests."], "caution": "Some of these results are doubtful; see the notes after them.", "values": {"formation_energy_eV_per_atom": -1.917, "energy_above_hull_meV_per_atom": 71, "cohesive_energy_eV_per_atom": 6.6, "band_gap_eV": 1.44, "gap_is_direct": false, "least_direct_gap_eV": 1.48, "density_g_per_cm3": 6.3, "volume_Å3_per_atom": 10.81, "magnetic_order": "none", "dimensions_of_bonding": 3, "is_polar": true, "nearest_neighbours_Å": {"Nb–O": 2.0, "Nb–N": 2.05}, "neighbours": {"Nb": "3 O (1 at 2.00, 1 at 2.13 and 1 at 2.17 Å) and 4 N at 2.05 to 2.14 Å", "O": "3 Nb (1 at 2.00, 1 at 2.13 and 1 at 2.17 Å)", "N": "4 Nb at 2.05 to 2.14 Å"}, "shortest_distances_of_other_pairs_Å": {"Nb–Nb": 3.2}, "lowest_mixture_of_other_formulas": [{"formula": "Nb3N5", "space_group": "Cmcm", "share_of_atoms": 0.533, "formation_energy_eV_per_atom": -1.075, "structure_is_from": "the Materials Project"}, {"formula": "Nb2O5", "space_group": "C2/c", "share_of_atoms": 0.467, "formation_energy_eV_per_atom": -2.889, "structure_is_from": "the Materials Project"}], "energy_above_that_mixture_meV_per_atom": 4}, "measured": ["Measured on NbNO (P21/c): band gap 2.1 eV (film).", "Measured on NbNO (P21/c): optical gap 2.1 eV (at an unstated temperature, on a film).", "Measured on NbNO (P21/c): volume 10.65 Å³/atom (diffraction)."], "structure": {"cell": {"a": 8.153, "b": 10.002, "c": 6.361}, "sites": [["Nb", "16b", 0.0502, 0.2265, 0], ["O", "16b", 0.0911, 0.1492, 0.2861], ["N", "16b", 0.0293, 0.1251, 0.7184]], "relaxed_in": "r²SCAN", "before_relaxation": {"source": "a calculated one from the Alexandria database", "space_group": "Fdd2", "cell": {"a": 8.261, "b": 10.131, "c": 6.432}, "sites": [["Nb", "16b", 0.051, 0.2266, 0], ["O", "16b", 0.0914, 0.1498, 0.2866], ["N", "16b", 0.0296, 0.1252, 0.7177]]}}, "notes_on_the_results": {"notes": ["Through its 3 O and 4 N, Nb shares edges with 7 Nb, and corners with 4 Nb.", "The crystal lies 71 meV per atom above another structure of this formula, a measured one (COD 1525453) in space group P2_1/c. That structure has a formation energy of −1.989 eV per atom and 10.7 Å³ per atom, and is listed with 12 atoms in its primitive cell. On its own mesh of k-points, that structure's gap is 2.0 eV in r²SCAN.", "No moments survive from a start with parallel spins.", "The band gap is indirect, from a point near k = (0, 0, 0.2) to Γ. At their nearest, the two edges' k-points lie 0.20 Å⁻¹ apart. The least direct gap lies at Γ. Here k is in the reciprocal axes of the conventional cell."]}, "run_times": {"relaxation_and_ground_state": ["The learned potential PET-MAD, first guess at the structure, which DFT may not use (12 atoms): 11 s on 4 vCPUs (AMD EPYC).", "r²SCAN single point, 2 runs (12 atoms): 20 s (7×7×7 k-mesh) and 24 s (72 k-points, spin-polarised) on 4 vCPUs (Intel Xeon).", "r²SCAN relaxation (12 atoms, 72 k-points, 7 steps): 24 s on 4 vCPUs (Intel Xeon).", "r²SCAN single point with band energies, 2 runs (12 atoms, 72 k-points): 14 s (bands at 12 k-points) and 23 s (bands at 88 k-points) on 4 vCPUs (Intel Xeon).", "Together these used 7.7 vCPU-minutes."]}}